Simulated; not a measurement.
{"formula": "RbScVCl6", "space_group": "P-31c", "property": "band gap", "method": {"name": "HSE06, without phonons or spin–orbit coupling", "program": "dft", "known_error": "In our tests on 44 magnetic insulators of 3d metals, HSE06 missed the measured gap, mostly an edge of absorption, by 0.7 eV on average, and was usually too wide."}, "notes": ["The least direct gap is taken within one spin.", "Excitations within a partly filled d shell can absorb light far below this gap.", "The remaining notes are on the crystal's structure and ground state.", "r²SCAN+U+rVV10 can choose the wrong magnetic order, or give one to a crystal that really has none."], "caution": "The crystal's structure or ground state is in some doubt; see the notes after the results.", "values": {"band_gap_eV": 3.33, "gap_type": "between opposite spins", "valence_top_at": "M", "conduction_bottom_at": "M", "least_direct_gap_eV": 3.41, "least_direct_gap_at": "Γ", "sizes_of_the_largest_moments_within_atomic_spheres_μB": {"V": 2.5}}, "structure": {"cell": {"a": 6.41, "c": 14.643}, "sites": [["Rb", "2b", 0, 0, 0], ["Sc", "2c", "1/3", "2/3", 0.25], ["V", "2d", "2/3", "1/3", 0.25], ["Cl", "12i", -0.0002, 0.364, 0.6527]], "relaxed_in": "r²SCAN+U+rVV10 (U = 1 eV on V)", "starting_structure": "a calculated one from the Alexandria database"}, "ground_state": {"method": "r²SCAN+U+rVV10", "program": "dft", "energy_above_hull_meV_per_atom": 23, "band_gap_eV": 2.25, "magnetic_order": "ferromagnetic", "kind_of_order_is_decided_in_this_method": false}, "notes_on_the_results": {"notes": ["The valence top is in the majority spin, and the conduction bottom in the other.", "The remaining notes are on the crystal's structure and ground state.", "The magnetic order is undecided, since the lowest states are too close to rank with confidence."]}, "run_times": {"this_property": ["HSE06 single point with band energies (18 atoms, 32 k-points, bands at 2 k-points, spin-polarised): 3.0 min on 16 vCPUs (Intel Xeon)."]}}